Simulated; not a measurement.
{"formula": "TaMoGaC", "space_group": "P-6m2", "property": "plasma frequency and Fermi velocity", "method": {"name": "r²SCAN", "program": "The DFT code and BoltzTraP2 26.3.1", "known_error": "In our tests on 28 metals, its plasma frequencies missed the measured ones by 13% in the median and were mostly too high, most of all in the magnets Fe and FeSn, at 1.7 and 2.6 times the measured."}, "notes": ["BoltzTraP2 interpolated the bands from 2480 irreducible k-points. The sums over the Fermi surface are at 300 K, without spin–orbit coupling. The plasma frequency is Drude's, unscreened. All electrons are taken to have one mean free path λ, which isn't calculated. Correlations that make electrons heavier are left out."], "values": {"plasma_frequency_eV": 4.58, "rms_fermi_velocity_1e5_m_per_s": 5.53, "resistivity_times_mean_free_path_1e-16_ohm_m2": 13.6, "lowest_plasma_frequency_eV": 2.4, "highest_plasma_frequency_eV": 5.35, "resistivity_times_mean_free_path_along_best_axis_1e-16_ohm_m2": 10.2, "resistivity_times_mean_free_path_along_worst_axis_1e-16_ohm_m2": 42.1}, "structure": {"cell": {"a": 3.111, "c": 13.142}, "sites": [["Ta", "2g", 0, 0, 0.3367], ["Mo", "2h", "1/3", "2/3", 0.1593], ["Ga", "1a", 0, 0, 0], ["Ga", "1d", "1/3", "2/3", 0.5], ["C", "2i", "2/3", "1/3", 0.244]], "relaxed_in": "r²SCAN", "starting_structure": "a calculated one from the Open Quantum Materials Database"}, "ground_state": {"method": "r²SCAN", "program": "dft", "energy_above_hull_meV_per_atom": 89, "magnetic_order": "none"}, "notes_on_the_results": {"notes": ["The plasma frequency is 5.35 eV in the ab plane and 2.40 along c, with a root mean square of 4.58. On their own k-mesh, these sums have 0.36 states per eV and atom at the Fermi level.", "The resistivity times λ is 10.2 × 10⁻¹⁶ Ω m² in the ab plane and 42.1 along c, with a harmonic mean of 13.6."]}, "run_times": {"this_property": ["r²SCAN single point with band energies, 2 runs (8 atoms, 507 k-points): 23 s (bands at 81 k-points) and 36 s (bands at 144 k-points) on 4 vCPUs (Intel Xeon).", "r²SCAN single point with band energies, 8 runs (8 atoms, 507 k-points): from 6 s (bands at 340 k-points) to 30 s (bands at 1,240 k-points) on 16 vCPUs, summing to 97 s.", "BoltzTraP2, band interpolation and Boltzmann transport, 5 runs (8 atoms, 6 bands): from 5 s (144 irreducible k-points) to 55 s (2,480 irreducible k-points) on 4 vCPUs (AMD EPYC), summing to 84 s.", "Together these used 35 vCPU-minutes."]}}